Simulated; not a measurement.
{"formula": "MgMn3Fe3P4", "space_group": "P-6m2", "property": "plasma frequency and Fermi velocity", "method": {"name": "r²SCAN", "program": "The DFT code and BoltzTraP2 26.3.1", "known_error": "In our tests on 28 metals, its plasma frequencies missed the measured ones by 13% in the median and were mostly too high, most of all in the magnets Fe and FeSn, at 1.7 and 2.6 times the measured."}, "notes": ["BoltzTraP2 interpolated the bands from 800 irreducible k-points. The sums over the Fermi surface are at 300 K, without spin–orbit coupling. The plasma frequency is Drude's, unscreened. All electrons are taken to have one mean free path λ, which isn't calculated. Correlations that make electrons heavier are left out.", "These are the figures of the magnetic order that is given, and can change much with that order.", "The remaining notes are on the crystal's structure and ground state.", "r²SCAN puts the magnetic metals Cr, Fe and Co too low in energy beside many of their compounds, so one that has been made can seem unstable, most of all where that element is among its competing phases.", "r²SCAN can give a metal moments that are too large, or that the real one lacks, and can choose the wrong order."], "structure": {"cell": {"a": 6.875, "c": 3.283}, "sites": [["Mg", "1a", 0, 0, 0], ["Mn", "3j", 0.5358, 0.4642, 0], ["Fe", "3k", 0.2005, 0.7995, 0.5], ["P", "1c", "1/3", "2/3", 0], ["P", "3k", 0.8242, 0.1758, 0.5]], "relaxed_in": "r²SCAN", "starting_structure": "a calculated one from the Open Quantum Materials Database"}, "values": {"plasma_frequency_eV": 2.09, "rms_fermi_velocity_1e5_m_per_s": 2.62, "resistivity_times_mean_free_path_1e-16_ohm_m2": 34.9, "lowest_plasma_frequency_eV": 1.89, "highest_plasma_frequency_eV": 2.45, "resistivity_times_mean_free_path_along_best_axis_1e-16_ohm_m2": 25.4, "resistivity_times_mean_free_path_along_worst_axis_1e-16_ohm_m2": 42.9, "spin_polarisation_of_current_percent": 96}, "ground_state": {"method": "r²SCAN", "program": "dft", "energy_above_hull_meV_per_atom": 65, "magnetic_order": "ferromagnetic"}, "notes_on_the_results": {"notes": ["The plasma frequency is 1.89 eV in the ab plane and 2.45 along c, with a root mean square of 2.09.", "The resistivity times λ is 42.9 × 10⁻¹⁶ Ω m² in the ab plane and 25.4 along c, with a harmonic mean of 34.9.", "The mean plasma frequency is 2.07 eV for the majority spin and 0.28 eV for the minority spin, which add in squares. In these sums the two spins have 0.29 and 0.01 states per eV and atom, with root-mean-square velocities of 2.63 and 2.28 × 10⁵ m/s. With one relaxation time, the current's spin polarisation is 96%, in favour of the majority spin."]}, "run_times": {"this_property": ["r²SCAN single point with band energies, 8 runs (11 atoms, 960 k-points, spin-polarised): from 20 s (bands at 154 k-points) to 43 s (bands at 320 k-points) on 16 vCPUs (AMD EPYC), summing to 4.5 min.", "BoltzTraP2, band interpolation and Boltzmann transport, 4 runs (11 atoms, 10 bands): from 5 s (360 irreducible k-points) to 11 s (800 irreducible k-points) on 4 vCPUs (Intel Xeon), summing to 35 s.", "Together these used 74 vCPU-minutes."]}}